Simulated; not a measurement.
{"formula": "Ba3MgTa2O9", "space_group": "P-3m1", "property": "point defect", "of": {"defect": "N on O's site", "site": ["O", "3e", 0.5, 0, 0]}, "method": {"name": "HSE06 supercell at one k-point, with the atoms held where r²SCAN left them after a search in PBEsol, and corrected for its size", "program": "VASP 6.6.1, with our DFT code for the band gap and the permittivities, and pydefect 0.10.1 for the correction"}, "notes": ["Only the nearest neighbours are listed, so longer bonds may be left out.", "The remaining notes are on the crystal's structure and ground state.", "In a wide-gap oxide of Ti, V, Nb, Ta, Mo or W, the gap in r²SCAN is typically 0 to 15% below the measured edge of absorption, by our tests."], "caution": "Some of these results are doubtful; see the notes after them.", "structure": {"cell": {"a": 5.781, "c": 7.103}, "sites": [["Ba", "1a", 0, 0, 0], ["Ba", "2d", "1/3", "2/3", 0.3363], ["Mg", "1b", 0, 0, 0.5], ["Ta", "2d", "1/3", "2/3", 0.823], ["O", "3e", 0.5, 0, 0], ["O", "6i", 0.1719, 0.8281, 0.6752]], "relaxed_in": "r²SCAN", "starting_structure": "a measured one from the Crystallography Open Database"}, "values": {"host_band_gap_eV": 4.86, "stable_charges": [3, 2, 0, -1], "transition_levels": [{"charges": "+3/+2", "above_valence_band_eV": 0.03, "below_conduction_band_eV": 4.82}, {"charges": "+2/0", "above_valence_band_eV": 1.43, "below_conduction_band_eV": 3.42}, {"charges": "0/-1", "above_valence_band_eV": 1.82, "below_conduction_band_eV": 3.04}]}, "ground_state": {"method": "r²SCAN", "program": "our DFT code", "energy_above_hull_meV_per_atom": 0, "magnetic_order": "none"}, "notes_on_the_results": {"notes": ["Charges from +3 to −1 were calculated, in a supercell of 90 atoms whose images lie 10.0 Å apart. There, at one mean-value k-point, away from Γ, VASP relaxed 19 defect structures with PBEsol, and then, with r²SCAN, the best at each charge that the defect held. A relaxation stops, often at its first step in the second functional, once it is predicted to gain under 4 meV more in the first or 8 meV in the second, and that gain is counted. One that runs out of steps may have up to 50 meV left. The size correction (after Kumagai and Oba) uses a static permittivity of 23 to 30 by axis. Of two sites it is on the one that is lowest at a charge of −1, by 0.27 eV in PBEsol. Its other charges were started only there, and on another site its levels may differ.", "VASP then ran HSE06 on five of the defect's structures and on the perfect cell, with the atoms held. Those are the states that were stable in r²SCAN or might become so, and the hybrid hasn't tested any other charge. The valence-band top is the perfect cell's highest level, moved by r²SCAN's step from its k-point to the true top, and the gap of 4.9 eV is HSE06's by our DFT code. These values leave out spin–orbit coupling, which narrows the ground state's gap by 0.09 eV.", "As the Fermi level rises through the gap, the defect's charge goes from +3 to +2, then 0, then −1. (+3/+2) lies 0.03 eV above the valence-band top and 4.82 eV below the conduction-band bottom. (+2/0) lies 1.43 eV above the valence-band top and 3.42 eV below the conduction-band bottom. It takes more than one electron at once (negative U), and there the charge +1 lies 0.11 eV higher. (0/−1) lies 1.82 eV above the valence-band top and 3.04 eV below the conduction-band bottom.", "Counting from the valence-band top, the study from r²SCAN's energies, in the same gap, has (+3/+2) at 0.33 eV; (+2/+1) at 1.20 eV; (+1/0) at 1.38 eV; (0/−1) at 1.87 eV.", "At a charge of −1, it has 2 Ta at 2.02 Å and 4 Ba at 2.89 Å, where O had 2 Ta at 2.09 Å and 4 Ba at 2.90 Å. At a charge of 0, with one unpaired electron and 66% of the atoms' spin on one N, it has 2 Ta at 2.13 Å and 4 Ba at 2.93 Å, where O had 2 Ta at 2.09 Å and 4 Ba at 2.90 Å. At a charge of +2, with one unpaired electron and 59% of the atoms' spin on one N, it has 1 O at 1.38 Å, 2 Ta at 2.19 to 2.27 Å and 4 Ba at 2.99 to 3.05 Å, where O had 2 Ta at 2.09 Å and 4 Ba at 2.90 Å, and one O atom has moved 1.4 Å towards the defect's site. At a charge of +3, it has 1 O at 1.30 Å, 2 Ta at 2.26 Å and 3 Ba at 3.02 to 3.06 Å, where O had 2 Ta at 2.09 Å and 4 Ba at 2.90 Å (of which 1 Ba is now 3.13 Å away), and one O atom has moved 1.6 Å towards the defect's site.", "At a charge of +3, HSE06 leaves a force of 2.2 eV/Å, net of any in the perfect cell, on an atom, so that state might gain up to some tenths of an eV by relaxing.", "That near the valence-band top, and at so high a charge, (+3/+2) may not lie in the gap at all, given the error of the correction for the cell's size.", "In the study in r²SCAN, the last hole at a charge of +3 is bound hardly more deeply, if at all, than one that traps itself in the perfect crystal, which gains 0.50 eV with its self-interaction avoided. So it may belong or pass to the host, and that charge may not be stable. In such a compound of Ta, HSE06's gap may be too wide as well as too narrow, and the levels' depths err with it."], "on_the_method": {"known_error": "Only two deep acceptors' levels were checked, which were 0.06 and 0.13 eV deeper than measured."}}, "run_times": {"this_property": ["Our DFT code, r²SCAN single point (15 atoms, 4×4×4 k-mesh): 9 s on 4 vCPUs (AMD EPYC).", "Our DFT code, HSE06 single point with band energies (15 atoms, 36 k-points, bands at 1 k-point): 26 s on 16 vCPUs (AMD EPYC).", "Our DFT code, r²SCAN single point with band energies (15 atoms, 100 k-points, bands at 4 k-points): 12 s on 4 vCPUs (AMD EPYC).", "Our DFT code, r²SCAN DFPT Γ-point phonons, permittivity and Born charges with their ground state (15 atoms, 4×4×4 k-mesh, further k-points of its own for the field's response): 30 s on 16 vCPUs (AMD EPYC).", "pydefect, finite-size charge corrections, 25 runs: 2 to 3 s each on 4 vCPUs (AMD EPYC), summing to 59 s.", "Its runs, timed or not, include those on the perfect crystal, and the semilocal search for the defect's structures."]}}